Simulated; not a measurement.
{"formula": "FeOCl", "space_group": "Pmmn", "property": "how the gap and the moments change with volume and pressure", "method": {"name": "a calculation under pressure, starting from the crystal as relaxed in rVV10", "program": "VASP 6.6.1", "run_in": "rVV10", "as_run": ["VASP calculated the response to pressure, in rVV10."], "in_general": "The crystal is held at 2% less and more volume, or 1% if its gap is narrow, with its shape and atoms relaxed, in the ground state's own method and magnetic order. The gap is that method's own, and not a hybrid's. No slope counts where the two sides differ widely, as when another band edge or spin state takes over. Our DFT code or VASP gives each cell's forces, stress, moments and levels. Our DFT code relaxes the atoms, and our own scripts do so for VASP, whose stress they correct for its cutoff. They also choose the cells and take differences."}, "structure": {"origin_choice": 2, "cell": {"a": 3.405, "b": 3.669, "c": 7.79}, "sites": [["Fe", "2a", 0.25, 0.25, 0.1249], ["O", "2b", 0.25, 0.75, 0.0537], ["Cl", "2b", 0.25, 0.75, 0.6632]], "relaxed_in": "rVV10", "starting_structure": "a measured one from the Crystallography Open Database"}, "values": {"gap's_slope_with_the_logarithm_of_the_volume_in_eV": 1.14, "gap's_slope_with_pressure_in_meV_per_GPa": -33.6, "least_direct_gap's_slope_with_the_logarithm_of_the_volume_in_eV": 0.97, "growth_of_the_moments_for_1%_more_volume_in_%": 0.18, "bulk_modulus_under_hydrostatic_pressure_in_GPa": 34}, "notes_on_the_results": {"notes": ["VASP calculated the response to pressure, in rVV10.", "Under pressure: with 1% less and more volume (steps of 0.01 in ln V), and the shape and atoms relaxed, in the same magnetic order, the pressure changes by +0.37 and −0.31 GPa, which is a bulk modulus of 33.9 GPa. Each 1% of volume changes a by 0.08%, b by 0.11% and c by 0.80%.", "The rVV10 gap changes by −12 meV when squeezed and by +11 meV when stretched, so dE/d ln V is 1.14 eV and dE/dP is −33.6 meV per GPa.", "The least direct gap changes by −10 meV when squeezed and by +10 meV when stretched, so its dE/d ln V is 0.97 eV and its dE/dP is −28.6 meV per GPa.", "The integral of the spin density's size, which is 1.29 μB per atom, changes by −0.19% when squeezed and by +0.17% when stretched, so d ln m/d ln V is 0.18."]}, "run_times": {"this_calculation": ["The learned potential PET-OMat, finite-difference Hessian to precondition DFT's relaxation, 7 runs (12 atoms): 8 to 12 s each on 4 vCPUs (AMD EPYC), summing to 72 s.", "VASP, rVV10 relaxation in a fixed cell, 7 runs (12 atoms, 224 k-points, spin-polarised): from 5.1 min (1 step) to 16 min (3 steps) on 16 vCPUs (AMD EPYC), summing to 73 min.", "VASP, rVV10 single point with band energies, 3 runs (12 atoms, 224 k-points, bands at 231 k-points, spin-polarised): 19 min each on 16 vCPUs (AMD EPYC), summing to 56 min.", "Together these used 34 vCPU-hours."]}}